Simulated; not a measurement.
{"title": "The residual resistivity of IrSi (MnP type) with Si on sites of Ir, 3.0 for each 100 of all its sites, which is 6% of its Ir sites", "composition, at.%": {"Si": 53.0, "Ir": 47.0}, "the perfect crystal": "IrSi (MnP type), Pnma (62)", "series": ["The residual resistivity of IrSi (MnP type) with Si on sites of Ir", "The residual resistivity of IrSi (MnP type) with defects, about 3 for each 100 of all the crystal's sites", "The residual resistivity of silicides with Si on sites of the other element, about 3 for each 100 of all the crystal's sites"], "method": "The Kubo–Greenwood formula, summed by our own script on the levels and velocities of plane-wave PAW DFT in VASP 6.6.1, in r²SCAN, PBEsol and LDA, all on structures that PBEsol relaxed at 400 eV on 2×2×2 k-points. Each method has one self-consistent run on each cell, on 8 other inequivalent k-points, at 400 eV, with a Gaussian smearing of 0.1 eV and the PBE PAW datasets Si and Ir. The runs have no spin, and no moments were tried. A periodic cell conducts perfectly by itself, so each one's conductivity, as a mean over directions, was summed with an added scattering rate η of 0.1 to 0.5 eV (a Lorentzian's half width), and fitted to 1/(ρ + aη) + cη. The result is the cells' mean ρ, and the extrapolation is our own. The atoms are at rest, so it leaves out phonons, as well as grain boundaries, surfaces, spin–orbit coupling and localisation beyond the cell.", "structures found by": "Three supercells of different shapes each had 100 Si and 100 Ir sites. In each, 6 random Ir atoms were replaced by Si. Each cell was shaken and relaxed on the learned potential PET-MAD, and PBEsol then relaxed its atoms and its cell. The disorder is frozen in, and wasn't annealed. We didn't calculate whether the crystal would hold so much, or would hold it in this form, so a real film may instead have other defects, clusters or a second phase.", "our tests": "We compared about 680 of our results with about 3 defects for each 100 sites, in PBEsol, with the dilute limit by another method and program, which they needn't match exactly. In hosts with ample carriers, about 530 defects with no spin gave a median of 0.99 times that limit, with four fifths between 0.78 and 1.22 times, and all between 0.3 and 2.5. Another 70 weak scatterers, whose limit is under 5 µΩ·cm, gave 0.8 to 2.3 times, and 34 that were run with spin 0.2 to 1.9. In semimetals and other hosts with few carriers, 46 gave 0.1 to 3.3 times. That leaves out the cases that we call unresolved and ten whose guests lay in another place, and no larger amount was compared. The functionals share these errors, so their spread is no bound on them.", "lab check": "This method narrowly passed its lab check on crystals. r²SCAN (or PBEsol, for three with moments) was off by a factor of 1.32 on average, where our limit for passing is 1.35, against the measured residual resistivities of 21 crystals with 2 to 26% of vacancies or solutes. It gave 0.6 to 1.3 times the measured value, but 3.5 times for one nitride whose perfect crystal is unstable. It put in the right order all ten pairs that differ only in amount, and whose measured values differ by over 20%. None had interstitials or exchanged atoms, and none was of NiAl, TiN, Ru, Mo, Rh or Ir.", "doubts": ["Some of these results are doubtful; see the notes after them."], "results": {"r²SCAN": {"the residual resistivity, in µΩ·cm": 141, "the same from each cell alone, µΩ·cm": [136, 139, 148], "the same from η of 0.2 to 0.6 eV, µΩ·cm": 155, "the same for the perfect crystal, which should give zero, µΩ·cm": 1.8, "states at the Fermi level, per eV and atom": 0.24, "the perfect crystal's states there": 0.33}, "PBEsol": {"the residual resistivity, in µΩ·cm": 137, "the same from each cell alone, µΩ·cm": [130, 134, 147], "the same from η of 0.2 to 0.6 eV, µΩ·cm": 150, "the same for the perfect crystal, which should give zero, µΩ·cm": 2.3, "states at the Fermi level, per eV and atom": 0.26, "the perfect crystal's states there": 0.36}, "LDA": {"the residual resistivity, in µΩ·cm": 135, "the same from each cell alone, µΩ·cm": [129, 130, 146], "the same from η of 0.2 to 0.6 eV, µΩ·cm": 148, "the same for the perfect crystal, which should give zero, µΩ·cm": 2.3, "states at the Fermi level, per eV and atom": 0.27, "the perfect crystal's states there": 0.36}}, "the methods' range, as % of their mean": 4, "the resistivity over the number of defects for each 100 of all the sites, µΩ·cm": {"r²SCAN": 47, "PBEsol": 46, "LDA": 45}, "each element's rough share of the states at the Fermi level within the atoms' spheres, in r²SCAN, %": {"Si": 14, "Ir": 86}, "the relaxed cells, in PBEsol": {"density, g/cm³": 12.3, "the perfect crystal's density, g/cm³": 13.0, "swelling over the perfect crystal with as many sites, % by volume (unsure by 0.5 points or more)": 1.4, "the largest principal strain of any cell against the perfect crystal, at equal volumes, % (unsure by up to 2 points)": 5.8, "rms move of the atoms from their sites, Å": 0.17, "shortest and typical distance from an atom of the first element to the nearest of the second, Å": {"Ir–Ir": [2.74, 2.79], "Ir–Si": [2.27, 2.38], "Si–Si": [2.43, 2.7]}}, "the first cell": {"vectors, Å": [[-5.426, -3.442, 12.204], [-5.424, 13.754, -0.002], [-10.853, -6.879, -6.101]], "atoms, Å": [["Si", -9.9, -2.53, -2.59], ["Si", -11.82, -4.31, 8.72], ["Si", -7.1, -2.59, -0.45], ["Si", -14.42, -4.36, 6.62], ["Si", -9.81, 0.85, -2.66], ["Si", -11.84, -0.89, 8.71], ["Si", -7.26, 0.84, -0.44], ["Si", -14.43, -0.82, 6.65], ["Si", -15.26, 0.99, 3.43], ["Si", -11.78, 2.73, 2.67], ["Si", -12.56, 0.86, 5.68], ["Si", -14.57, 2.64, 0.45], ["Si", -10.79, 0.85, 0.9], ["Si", -9.91, 4.28, -2.54], ["Si", -11.79, 2.45, 8.77], ["Si", -7.15, 4.31, -0.46], ["Si", -14.54, 2.57, 6.56], ["Si", -15.25, 4.35, 3.49], ["Si", -11.85, 6.03, 2.62], ["Si", -12.78, 4.34, 5.52], ["Si", -14.34, 6.04, 0.57], ["Si", -9.78, 7.74, -2.67], ["Si", -11.85, 6.17, 8.73], ["Si", -7.12, 7.73, -0.4], ["Si", -14.48, 6.08, 6.61], ["Si", -10.81, 4.3, 7.0], ["Si", -9.93, -6.01, 3.47], ["Si", -11.79, 9.45, 2.61], ["Si", -12.55, 7.79, 5.69], ["Si", -9.16, -4.29, 0.4], ["Si", -9.89, -6.0, 9.67], ["Si", -11.83, 9.49, 8.75], ["Si", -7.2, 11.19, -0.46], ["Si", -9.18, -4.28, 6.49], ["Si", -9.9, -2.63, 3.45], ["Si", -6.4, -0.91, 2.62], ["Si", -7.19, -2.61, 5.64], ["Si", -9.06, -1.0, 0.42], ["Si", -9.92, -2.6, 9.54], ["Si", -6.4, -0.93, 8.71], ["Si", -1.77, 0.84, -0.37], ["Si", -9.15, -0.94, 6.5], ["Si", -9.89, 0.85, 3.75], ["Si", -6.45, 2.61, 2.61], ["Si", -7.08, 0.79, 5.63], ["Si", -9.06, 2.71, 0.43], ["Si", -9.84, 0.75, 9.62], ["Si", -6.61, 2.63, 8.38], ["Si", -7.22, 0.69, 11.77], ["Si", -9.08, 2.4, 6.56], ["Si", -9.78, 4.35, 3.48], ["Si", -6.4, 6.02, 2.65], ["Si", -7.43, 4.31, 5.6], ["Si", -9.12, 6.06, 0.4], ["Si", -9.75, 4.32, 9.89], ["Si", -17.45, -0.96, 2.28], ["Si", -18.2, -2.59, 5.75], ["Si", -9.08, 6.2, 6.57], ["Si", -16.06, -2.58, 1.0], ["Si", -9.95, 7.71, 3.52], ["Si", -6.4, 9.42, 2.59], ["Si", -7.04, 7.76, 5.69], ["Si", -9.11, 9.41, 0.45], ["Si", -9.8, 7.83, 9.6], ["Si", -17.16, 2.66, 2.55], ["Si", -18.05, 1.02, 5.67], ["Si", -9.12, 9.46, 6.5], ["Si", -4.42, -2.6, 3.48], ["Si", -6.54, 12.9, 2.39], ["Si", -18.08, 4.16, -0.45], ["Si", -3.71, -0.85, 0.5], ["Si", -4.45, -2.6, 9.58], ["Si", -17.29, 6.0, 2.66], ["Si", -17.95, 4.32, 5.7], ["Si", -3.62, -0.91, 6.58], ["Si", -4.54, 0.92, 3.58], ["Si", -11.8, -4.26, -3.54], ["Si", -12.62, -5.95, -0.44], ["Si", -3.76, 2.54, 0.44], ["Si", -15.31, -6.2, 3.47], ["Si", -11.84, -4.37, 2.54], ["Si", -12.59, -6.08, 5.67], ["Si", -14.48, -4.44, 0.38], ["Si", -16.35, -4.31, 5.08], ["Si", -4.45, 4.28, 3.45], ["Si", -11.88, -0.82, -3.49], ["Si", -12.58, -2.6, -0.49], ["Si", -3.66, 5.96, 0.51], ["Si", -15.27, -2.59, 3.5], ["Si", -11.97, -0.99, 2.62], ["Si", -12.7, -2.62, 5.58], ["Si", -14.36, -0.77, 0.47], ["Si", -16.34, -0.87, 5.11], ["Si", -15.33, 0.8, -2.51], ["Si", -11.86, 2.55, -3.5], ["Si", -12.75, 0.91, -0.6], ["Si", -14.52, 2.64, -5.57], ["Si", -15.3, 4.23, -2.68], ["Si", -11.77, 6.02, -3.53], ["Si", -12.51, 4.33, -0.47], ["Si", -19.95, 2.63, 6.52], ["Si", -16.31, 5.98, -0.93], ["Si", -9.8, -5.91, -2.63], ["Si", -11.77, 9.46, -3.49], ["Si", -12.64, 7.78, -0.47], ["Si", -14.54, -7.77, 6.57], ["Ir", -10.84, -5.99, 7.35], ["Ir", -10.9, -0.68, -1.17], ["Ir", -13.55, -6.1, 7.92], ["Ir", -8.17, -0.92, -1.84], ["Ir", -10.89, -2.59, 7.28], ["Ir", -10.87, 2.39, -1.18], ["Ir", -13.57, -2.6, 7.9], ["Ir", -8.17, 2.6, -1.83], ["Ir", -16.26, 2.63, 4.86], ["Ir", -13.25, 0.96, 1.8], ["Ir", -13.55, 2.48, 4.29], ["Ir", -10.84, 0.81, 7.3], ["Ir", -10.94, 6.1, -1.27], ["Ir", -13.56, 0.94, 7.96], ["Ir", -8.13, 6.07, -1.8], ["Ir", -10.81, 4.34, 1.2], ["Ir", -16.27, 6.0, 4.88], ["Ir", -13.52, 4.23, 1.86], ["Ir", -13.58, 6.18, 4.27], ["Ir", -10.83, 9.37, -1.24], ["Ir", -13.22, 4.25, 7.91], ["Ir", -8.09, 9.4, -1.8], ["Ir", -10.86, 7.69, 1.25], ["Ir", -10.99, -4.29, 4.81], ["Ir", -13.57, 7.88, 1.81], ["Ir", -8.2, -4.34, 4.29], ["Ir", -10.81, 7.79, 7.33], ["Ir", -5.47, -0.78, -1.2], ["Ir", -13.54, 7.85, 7.96], ["Ir", -8.17, -4.25, 10.43], ["Ir", -5.4, -2.59, 1.22], ["Ir", -10.96, -0.96, 4.8], ["Ir", -8.13, -2.67, 1.83], ["Ir", -8.15, -0.85, 4.26], ["Ir", -5.41, -2.62, 7.34], ["Ir", -5.48, 2.51, -1.23], ["Ir", -8.15, -2.61, 7.89], ["Ir", -8.17, -0.98, 10.38], ["Ir", -5.58, 0.87, 1.32], ["Ir", -10.85, 2.77, 4.93], ["Ir", -8.47, 0.85, 1.78], ["Ir", -8.16, 2.46, 4.28], ["Ir", -5.4, 0.85, 7.35], ["Ir", -5.32, 5.94, -1.26], ["Ir", -8.12, 0.71, 7.94], ["Ir", -7.88, 2.54, 10.39], ["Ir", -5.42, 4.32, 1.23], ["Ir", -10.88, 5.85, 4.97], ["Ir", -8.1, 4.39, 1.84], ["Ir", -8.16, 6.16, 4.31], ["Ir", -10.74, 6.13, 10.95], ["Ir", -8.46, 4.29, 7.91], ["Ir", -18.72, -0.83, 4.3], ["Ir", -5.38, 7.69, 1.26], ["Ir", -10.88, 9.5, 4.86], ["Ir", -8.13, 7.71, 1.82], ["Ir", -8.16, 9.34, 4.26], ["Ir", -16.12, 0.8, 1.25], ["Ir", -10.87, 9.48, 11.0], ["Ir", -8.03, 7.88, 7.95], ["Ir", -18.97, 2.67, 4.27], ["Ir", -5.41, 11.17, 1.25], ["Ir", -5.33, -0.92, 4.88], ["Ir", -8.12, 11.12, 1.83], ["Ir", -2.46, -0.87, 4.33], ["Ir", -16.23, 4.5, 1.12], ["Ir", -16.31, -7.81, 4.92], ["Ir", -18.95, 4.22, 1.8], ["Ir", -13.59, -7.79, 4.3], ["Ir", -10.83, -6.02, -4.81], ["Ir", -5.5, 2.81, 5.03], ["Ir", -2.78, 0.9, 1.86], ["Ir", -13.61, -4.31, -1.85], ["Ir", -10.84, -6.21, 1.12], ["Ir", -13.55, -6.02, 1.83], ["Ir", -13.82, -4.41, 4.27], ["Ir", -10.84, -2.4, -4.94], ["Ir", -5.46, 5.8, 5.06], ["Ir", -2.69, 4.22, 1.81], ["Ir", -13.61, -0.92, -1.83], ["Ir", -10.9, -2.56, 1.19], ["Ir", -13.68, -2.67, 1.79], ["Ir", -13.8, -0.77, 4.28], ["Ir", -16.27, -2.61, 7.14], ["Ir", -16.27, 2.61, -1.21], ["Ir", -13.56, 0.86, -4.23], ["Ir", -13.58, 2.72, -1.83], ["Ir", -16.25, 0.72, 7.27], ["Ir", -13.52, 4.41, -4.3], ["Ir", -13.81, 5.99, -1.8], ["Ir", -16.11, 4.33, 7.32], ["Ir", -10.88, -4.31, -1.25], ["Ir", -13.47, 7.71, -4.26], ["Ir", -8.14, -4.23, -1.83]]}, "notes_on_the_results": {"doubts": ["In our other runs, in r²SCAN and PBEsol, this crystal distorted throughout a point defect's cell, so part of the value may come from the host's own distortion.", "A cell changed its shape by 6%, which a film's surroundings might not allow."]}, "run_times": ["relaxations with the learned potential PET-MAD, and not DFT, 4 runs (200 atoms): 43 to 64 s each on 4 vCPUs (Intel Xeon).", "PBEsol relaxation, in VASP, 4 runs (200 atoms): 2,811 to 3,435 s each on 32 vCPUs (AMD EPYC).", "r²SCAN single point with optical matrix elements, in VASP, 6 runs (200 atoms): 1,287 to 2,594 s each on 32 vCPUs (AMD EPYC, Intel Xeon).", "PBEsol single point with optical matrix elements, in VASP, 6 runs (200 atoms): 1,130 to 1,930 s each on 32 vCPUs (AMD EPYC, Intel Xeon).", "LDA single point with optical matrix elements, in VASP, 6 runs (200 atoms): 1,239 to 1,823 s each on 32 vCPUs (AMD EPYC, Intel Xeon)."]}